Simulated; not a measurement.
{"material": "amorphous Si₀.₇Al₀.₃O₀.₇₄N₀.₇₄ on SiGe₃", "family": "amorphous insulators on silicon, germanium and other cubic channels", "design": {"channel": "SiGe3", "host": "Si", "guest": "Al", "share": 0.3, "nitrogen": 0.5}, "what": "one cell of amorphous Si₀.₇Al₀.₃O₀.₇₄N₀.₇₄", "formula": "Al15N37O37Si35", "method": "Quenched from the melt with the learned potential PET-MAD, which also gave the vibrations, and relaxed with its cell in r²SCAN (our DFT code). The gap with vibrations is from one snapshot, so its difference from the gap at rest is noisy. A gap is at Γ. It passes over one filled level for every 20 anions, and up to as many empty ones that are spread over fewer than ten atoms. The optical permittivity is from r²SCAN in VASP.", "check_against_measurements": {"summary": "This method failed its check, against internal photoemission from one group on 12 channels and photoemission from seven groups on silicon. Between channels, a change in the insulator's conduction edge over the channel's valence edge was 0.68 eV off (root mean square), where 0.5 was allowed and predicting no change gives 0.70. A change of insulator was 0.69 eV off for electrons, against 0.64, and 0.87 for holes, against 0.92. Without silica, both were about twice as far off as predicting no change. Against internal photoemission, the conduction edges of insulators other than silica lay 0.5 eV too low on silicon, on average, and 0.5 eV too high on germanium. Barriers for holes were 0.7 eV too high on average, and Al₂O₃'s and HfO₂'s on silicon 0.9 to 2.3 eV too high. Nine of the alloy channels weren't compared, SiGe among them. The channel's gap, which the barrier for electrons subtracts, is unchecked, as are the density, the permittivity and the bonds.", "properties": {}}, "caveats": ["By our own rule, a cell is partly crystallised if its cations' strongest Bragg peak is over half a perfect crystal's. Glassy ones have 0.15 to 0.4 of it, and some lie between.", "The hybrid's gaps of these glasses can miss those of real films by about 2 eV either way. Silica's is 9.9 eV against a measured 8.9 (Afanas'ev and Stesmans, 2000)."], "quench_ps": 13.8, "partly_crystallised": false, "density_g_cm3": 2.616, "optical_permittivity_zz": 3.0, "gap_ev": {"r2scan": 3.885, "hse06": 4.789, "dielectric_dependent_pbe0": 6.278, "dielectric_dependent_pbe0_with_vibrations": 6.227}, "cations": {"Al": {"anions_around": 4.133, "median_bond_angstrom": 1.86}, "Si": {"anions_around": 4.0, "median_bond_angstrom": 1.702}}, "largest_force_left_ev_angstrom": 0.027, "structure_from_learned_potential": {"lattice_angstrom": [[11.665, 0.0, 0.0], [0.0, 11.665, 0.0], [0.0, 0.0, 11.665]], "sites_fractional": [["O", 0.1766, 0.5715, 0.478], ["O", 0.8292, 0.7126, 0.1175], ["O", 0.2417, 0.5974, 0.213], ["N", 0.9378, 0.1058, 0.866], ["Al", 0.352, 0.2129, 0.5845], ["N", 0.9856, 0.7642, 0.9487], ["Si", 0.2394, 0.6177, 0.6012], ["O", 0.6052, 0.0484, 0.3783], ["Al", 0.8712, 0.3309, 0.6735], ["O", 0.2939, 0.9182, 0.753], ["N", 0.5799, 0.7903, 0.4705], ["O", 0.6659, 0.6084, 0.8472], ["Si", 0.5524, 0.7375, 0.1036], ["N", 0.7062, 0.9637, 0.5905], ["Si", 0.9585, 0.1743, 0.995], ["O", 0.1945, 0.1947, 0.5355], ["Al", 0.3755, 0.2966, 0.3555], ["Al", 0.7148, 0.6918, 0.7373], ["Al", 0.2223, 0.0745, 0.4341], ["Al", 0.4083, 0.0093, 0.7305], ["Si", 0.7852, 0.9084, 0.7037], ["Si", 0.5829, 0.8797, 0.587], ["Si", 0.7995, 0.0776, 0.579], ["Si", 0.1195, 0.5204, 0.1718], ["O", 0.5039, 0.0035, 0.861], ["Si", 0.2595, 0.3294, 0.1513], ["Si", 0.1495, 0.1058, 0.1711], ["N", 0.0394, 0.11, 0.0905], ["Al", 0.8577, 0.5375, 0.5733], ["N", 0.0172, 0.5997, 0.1081], ["N", 0.6299, 0.0543, 0.062], ["Si", 0.7351, 0.1359, 0.1331], ["N", 0.8148, 0.511, 0.995], ["N", 0.0657, 0.8949, 0.759], ["Si", 0.6861, 0.3214, 0.8771], ["O", 0.1896, 0.9527, 0.5311], ["Si", 0.2768, 0.6984, 0.116], ["Al", 0.6023, 0.8862, 0.8478], ["N", 0.6089, 0.8057, 0.7163], ["N", 0.699, 0.4186, 0.3581], ["O", 0.8096, 0.9091, 0.0447], ["O", 0.4726, 0.9588, 0.6065], ["Si", 0.0054, 0.031, 0.7612], ["Si", 0.785, 0.5404, 0.3388], ["N", 0.687, 0.6452, 0.3507], ["O", 0.9968, 0.8609, 0.1687], ["O", 0.219, 0.8244, 0.1708], ["N", 0.2657, 0.1833, 0.1376], ["O", 0.9838, 0.249, 0.6153], ["N", 0.9536, 0.4751, 0.6756], ["N", 0.3696, 0.3672, 0.6242], ["Al", 0.7899, 0.1155, 0.8062], ["Si", 0.6594, 0.3937, 0.497], ["O", 0.7749, 0.1901, 0.6615], ["O", 0.7743, 0.0368, 0.2243], ["N", 0.5692, 0.4956, 0.5443], ["O", 0.1743, 0.3088, 0.7321], ["O", 0.7084, 0.2437, 0.2145], ["N", 0.214, 0.644, 0.9938], ["Si", 0.6289, 0.2968, 0.3143], ["N", 0.3728, 0.147, 0.4348], ["Si", 0.2088, 0.8233, 0.4603], ["Si", 0.1052, 0.8712, 0.2549], ["Si", 0.6775, 0.9161, 0.0943], ["O", 0.7407, 0.6293, 0.6045], ["Si", 0.6664, 0.5382, 0.963], ["O", 0.3832, 0.4458, 0.4146], ["N", 0.8427, 0.7855, 0.7523], ["Al", 0.0408, 0.6242, 0.3982], ["N", 0.8142, 0.3595, 0.8258], ["O", 0.978, 0.3142, 0.9754], ["N", 0.4239, 0.0167, 0.23], ["O", 0.3214, 0.8408, 0.3818], ["N", 0.6582, 0.1854, 0.8618], ["N", 0.163, 0.4147, 0.0863], ["N", 0.4122, 0.7485, 0.1365], ["Si", 0.9104, 0.8163, 0.0685], ["N", 0.1531, 0.0135, 0.2894], ["Si", 0.0666, 0.6443, 0.9775], ["Si", 0.4788, 0.0955, 0.3394], ["Si", 0.7408, 0.0163, 0.3595], ["Si", 0.4294, 0.4743, 0.5475], ["O", 0.0846, 0.5064, 0.3055], ["N", 0.2085, 0.7595, 0.5942], ["O", 0.8243, 0.1817, 0.0426], ["Al", 0.2368, 0.4861, 0.3597], ["Si", 0.9119, 0.4234, 0.9208], ["N", 0.496, 0.2354, 0.2689], ["Al", 0.4192, 0.1488, 0.1362], ["N", 0.0973, 0.7802, 0.3718], ["N", 0.5894, 0.4073, 0.9435], ["Al", 0.3656, 0.8726, 0.2399], ["O", 0.6004, 0.832, 0.9949], ["N", 0.2034, 0.5285, 0.7124], ["O", 0.7764, 0.3986, 0.5724], ["Al", 0.6252, 0.6401, 0.5003], ["Si", 0.282, 0.3993, 0.7373], ["O", 0.375, 0.599, 0.5791], ["Si", 0.1113, 0.2189, 0.648], ["O", 0.3756, 0.1485, 0.7106], ["N", 0.2452, 0.3459, 0.2927], ["Si", 0.6643, 0.787, 0.3457], ["O", 0.8183, 0.0993, 0.4418], ["O", 0.8402, 0.5055, 0.2173], ["Si", 0.5599, 0.1133, 0.9395], ["O", 0.6023, 0.2693, 0.4585], ["Si", 0.1883, 0.883, 0.6764], ["O", 0.117, 0.0967, 0.7121], ["O", 0.767, 0.8814, 0.3689], ["O", 0.3847, 0.3823, 0.0947], ["Si", 0.8718, 0.5811, 0.1104], ["N", 0.0436, 0.5141, 0.894], ["N", 0.3346, 0.4062, 0.876], ["Si", 0.0571, 0.5385, 0.746], ["Al", 0.2145, 0.4814, 0.9532], ["N", 0.8929, 0.0084, 0.6691], ["N", 0.898, 0.5735, 0.4295], ["O", 0.0459, 0.6775, 0.7425], ["Si", 0.4404, 0.349, 0.9686], ["O", 0.6014, 0.6124, 0.0646], ["N", 0.4622, 0.2036, 0.991], ["N", 0.6255, 0.8246, 0.2011], ["O", 0.729, 0.9721, 0.8233], ["Si", 0.9789, 0.7841, 0.7992]]}, "structure_after_r2scan": {"lattice_angstrom": [[11.616, -0.208, -0.094], [-0.208, 11.684, -0.166], [-0.094, -0.166, 11.691]], "sites_fractional": [["O", 0.1759, 0.569, 0.4802], ["O", 0.8319, 0.7107, 0.1203], ["O", 0.241, 0.6031, 0.2098], ["N", 0.9401, 0.1093, 0.871], ["Al", 0.3559, 0.216, 0.5861], ["N", 0.9863, 0.7623, 0.9502], ["Si", 0.2411, 0.6204, 0.6038], ["O", 0.6031, 0.0499, 0.378], ["Al", 0.8708, 0.3299, 0.6694], ["O", 0.2919, 0.9258, 0.7551], ["N", 0.5793, 0.7853, 0.4662], ["O", 0.6659, 0.6047, 0.8422], ["Si", 0.552, 0.7385, 0.099], ["N", 0.7038, 0.9616, 0.5912], ["Si", 0.9557, 0.18, 0.0017], ["O", 0.1957, 0.1945, 0.5371], ["Al", 0.3718, 0.2939, 0.3542], ["Al", 0.7152, 0.689, 0.7353], ["Al", 0.2218, 0.0736, 0.4355], ["Al", 0.4117, 0.0103, 0.7274], ["Si", 0.7803, 0.9055, 0.7053], ["Si", 0.5804, 0.8746, 0.5847], ["Si", 0.7997, 0.0749, 0.5806], ["Si", 0.1219, 0.5203, 0.1699], ["O", 0.5041, 0.9993, 0.8584], ["Si", 0.2591, 0.3271, 0.1467], ["Si", 0.1459, 0.1072, 0.1753], ["N", 0.03, 0.1197, 0.1031], ["Al", 0.8612, 0.5376, 0.5723], ["N", 0.0186, 0.5973, 0.1075], ["N", 0.6299, 0.0522, 0.0595], ["Si", 0.7334, 0.1359, 0.1355], ["N", 0.813, 0.5124, 0.9923], ["N", 0.0644, 0.898, 0.7595], ["Si", 0.6852, 0.32, 0.8728], ["O", 0.1905, 0.9529, 0.5325], ["Si", 0.2762, 0.7007, 0.1146], ["Al", 0.6018, 0.8842, 0.8482], ["N", 0.6132, 0.8039, 0.7134], ["N", 0.6967, 0.4204, 0.3599], ["O", 0.8117, 0.9056, 0.0438], ["O", 0.4687, 0.9479, 0.606], ["Si", 0.0056, 0.0333, 0.7652], ["Si", 0.7867, 0.5402, 0.3374], ["N", 0.6925, 0.6456, 0.348], ["O", 0.9992, 0.862, 0.1695], ["O", 0.2206, 0.8258, 0.1716], ["N", 0.2634, 0.1801, 0.131], ["O", 0.9825, 0.2471, 0.6116], ["N", 0.9566, 0.4741, 0.6711], ["N", 0.3719, 0.3714, 0.6295], ["Al", 0.7916, 0.1158, 0.8057], ["Si", 0.6566, 0.3971, 0.4979], ["O", 0.775, 0.1888, 0.6619], ["O", 0.7667, 0.0309, 0.2211], ["N", 0.5687, 0.4993, 0.5427], ["O", 0.1735, 0.3131, 0.7318], ["O", 0.711, 0.237, 0.2267], ["N", 0.2139, 0.6459, 0.9904], ["Si", 0.6267, 0.296, 0.3167], ["N", 0.3726, 0.1483, 0.4347], ["Si", 0.2132, 0.8238, 0.461], ["Si", 0.1084, 0.8704, 0.2563], ["Si", 0.6822, 0.9183, 0.0978], ["O", 0.7462, 0.6305, 0.6005], ["Si", 0.6654, 0.5386, 0.9587], ["O", 0.3754, 0.4417, 0.4208], ["N", 0.8428, 0.7871, 0.7551], ["Al", 0.0442, 0.6229, 0.3963], ["N", 0.8144, 0.3587, 0.822], ["O", 0.9728, 0.3197, 0.9811], ["N", 0.4225, 0.0185, 0.2259], ["O", 0.3248, 0.8472, 0.383], ["N", 0.6589, 0.1824, 0.8607], ["N", 0.1668, 0.4151, 0.0842], ["N", 0.4132, 0.7509, 0.135], ["Si", 0.9109, 0.815, 0.0685], ["N", 0.1524, 0.0154, 0.2919], ["Si", 0.0661, 0.644, 0.9777], ["Si", 0.4773, 0.0976, 0.3382], ["Si", 0.7375, 0.0167, 0.359], ["Si", 0.4283, 0.4778, 0.5509], ["O", 0.086, 0.5033, 0.3025], ["N", 0.2098, 0.7612, 0.5942], ["O", 0.8214, 0.1854, 0.0474], ["Al", 0.2284, 0.4735, 0.3672], ["Si", 0.9103, 0.4244, 0.9206], ["N", 0.4936, 0.2358, 0.2681], ["Al", 0.4165, 0.1479, 0.1332], ["N", 0.1008, 0.7782, 0.3702], ["N", 0.5888, 0.4046, 0.9392], ["Al", 0.3685, 0.8731, 0.2398], ["O", 0.5996, 0.8311, 0.9932], ["N", 0.2063, 0.5327, 0.7149], ["O", 0.7738, 0.3993, 0.5736], ["Al", 0.6299, 0.6406, 0.4957], ["Si", 0.2836, 0.4048, 0.7394], ["O", 0.3767, 0.6026, 0.5825], ["Si", 0.1099, 0.2194, 0.6464], ["O", 0.3887, 0.1499, 0.7067], ["N", 0.2417, 0.3398, 0.2887], ["Si", 0.6649, 0.7849, 0.343], ["O", 0.8186, 0.0988, 0.4444], ["O", 0.8372, 0.5043, 0.2148], ["Si", 0.5605, 0.1111, 0.9391], ["O", 0.599, 0.2709, 0.4597], ["Si", 0.1859, 0.8861, 0.6765], ["O", 0.1155, 0.1005, 0.7124], ["O", 0.7661, 0.8844, 0.3707], ["O", 0.3879, 0.3772, 0.0956], ["Si", 0.8722, 0.5802, 0.111], ["N", 0.0426, 0.5132, 0.8926], ["N", 0.335, 0.4085, 0.8791], ["Si", 0.0591, 0.54, 0.7468], ["Al", 0.2152, 0.4829, 0.9538], ["N", 0.8904, 0.0094, 0.6734], ["N", 0.9014, 0.5707, 0.4291], ["O", 0.048, 0.6789, 0.7463], ["Si", 0.4402, 0.3457, 0.9681], ["O", 0.5977, 0.6134, 0.0575], ["N", 0.4632, 0.2007, 0.9899], ["N", 0.6292, 0.8233, 0.1992], ["O", 0.7294, 0.9716, 0.8254], ["Si", 0.9796, 0.7848, 0.8016]]}, "run_times": ["r²SCAN and HSE06 on the channel's crystal in our DFT code (8 atoms): 227 s on 16 vCPUs (AMD EPYC).", "melt, quench and vibrations of the glass with PET-MAD, 6 runs (124 atoms): 2,562 to 3,800 s each on 4 vCPUs (AMD EPYC).", "r²SCAN relaxation of the glass in our DFT code, 6 runs (124 atoms): 82 to 322 s each on 16 vCPUs (AMD EPYC, Intel Xeon).", "levels of the glass in our DFT code, once with HSE06 and twice with dielectric-dependent PBE0, 6 runs (124 atoms): 240 to 288 s each on 16 vCPUs (AMD EPYC).", "melt and quench of the insulator on the channel with PET-MAD, 10 runs (257 atoms): 611 to 1,524 s each on 16 vCPUs (AMD EPYC, Intel Xeon).", "r²SCAN relaxation of the stack in our DFT code, 10 runs (257 atoms): 231 to 495 s each on 16 vCPUs (AMD EPYC, Intel Xeon)."]}